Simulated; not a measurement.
{"formula": "CuMn2O4", "space_group": "I4_1/amd", "property": "surface energy and work function", "of": {"face": "(1 1 0)", "terminations": ["Cu, with 2 O at 0.94 Å beneath it as cut", "2 O, with 2 Mn at 0.11 Å beneath it as cut"]}, "method": {"name": "r²SCAN on a slab", "program": "dft", "known_error": "In our r²SCAN tests on four faces of Fe and Ni, work functions were 0.25 to 1.0 eV too low, and Fe's mean surface energy matched measurement; other magnets' are untested."}, "notes": ["The slab was started in the crystal's magnetic order, and no other was tried at the face.", "The surface stress is rough: in our test on one face of a metal, it went from 0.8 to 1.9 N/m with the mesh and the thickness.", "The moments are sizes, for each element's outermost atoms, however deep those lie. Each is within a sphere whose radius is about 0.4 of its atom's shortest bond, so a change in that bond at the face changes the value by that alone.", "The cut breaks 11.8 Mn–O (2.01 Å) and 5.9 Cu–O (1.99 Å) bonds per nm², for the two new faces together.", "The slab's two sides differ, so its energy and stress are their means, and any pair of numbers is in the order of the terminations.", "The slab's atoms weren't shaken in DFT, so any distortion that orders the orbitals at the face may have been missed. In our tests with a U on six faces whose ions have a choice of orbitals, shaking lowered two surface energies, by 12 and 23%.", "The slab is bare and stoichiometric. A learned potential (PET-OMat) chose its cut and starting positions, from which r²SCAN relaxed it, with its middle held. A reconstruction may have been missed, and no other thickness was tried.", "The remaining notes are on the crystal's structure and ground state.", "r²SCAN binds monovalent Cu in oxides too weakly against divalent Cu and the metal, by about 0.1 eV for each Cu atom in our test against measurement. So it makes Cu₂O unstable against CuO and Cu, though the real one is stable.", "Without a U, r²SCAN can turn an insulating oxide or halide with moments into a metal.", "r²SCAN can give a metal moments that are too large, or that the real one lacks, and can choose the wrong order."], "caution": "Some of these results are doubtful; see the notes after them.", "values": {"mean_surface_energy_J_per_m2": 0.62, "work_function_eV": [4.79, 4.93], "mean_tensile_surface_stress_averaged_over_directions_N_per_m": 1.7, "outer_atoms_move_out_from_slab_middle_A": [{"Cu": -0.73}, {"O": -0.1}], "moment_within_spheres_of_topmost_atoms_μB": [{"Mn": 3.13}, {"Mn": 3.12}], "their_moment_within_spheres_in_the_crystal_μB": [{"Mn": 2.98}, {"Mn": 2.98}]}, "structure": {"origin_choice": 2, "cell": {"a": 5.987, "c": 7.997}, "sites": [["Cu", "4a", 0, 0.75, 0.125], ["Mn", "8d", 0, 0, 0.5], ["O", "16h", 0, 0.0272, 0.262]], "relaxed_in": "r²SCAN", "starting_structure": "a calculated one from the Materials Project", "slab": {"atoms": 42, "thickness_A": 12.7, "surface_cell": {"a": 5.82, "b": 5.82, "gamma": 93.3}}}, "ground_state": {"method": "r²SCAN", "program": "dft", "energy_above_hull_meV_per_atom": 28, "magnetic_order": "antiferromagnetic"}, "notes_on_the_results": {"notes": ["In r²SCAN+U (U = 1.7 eV on Mn) the crystal is a metal. Here it's relaxed and cut without the U, which our slabs keep only for closed shells, or for magnets with a clear gap. The slab's d or f electrons may still have settled in other orbitals than the crystal's, which isn't checked directly.", "Another cut of this face gives 0.56 J/m².", "The remaining notes are on the crystal's structure and ground state.", "The crystal's relaxation began in space group Fd-3m with 14 atoms in the primitive cell, and didn't keep that symmetry.", "Another structure of this formula, one from the Materials Project in space group Imma, lies 15 meV per atom below the crystal.", "Against the structure on which the magnetic orders were first compared, the lowest one's relaxation strains the crystal by up to 4.2%."]}, "run_times": {"this_property": ["The learned potential PET-OMat, first guess at the structure, which DFT may not use (14 atoms): 11 s on 4 vCPUs (AMD EPYC).", "The learned potential PET-OMat, screening and relaxations of candidate slabs, 4 runs: from 92 s (at most 134 atoms, 1 face) to 6.1 min (at most 96 atoms, 12 faces) on 16 vCPUs (AMD EPYC), summing to 15 min.", "r²SCAN relaxation in a fixed cell, 7 runs (spin-polarised, cell with vacuum): from 1.8 min (42 atoms, 49 k-points, 6 steps) to 10 min (84 atoms, 28 k-points, 12 steps) on 16 vCPUs (AMD EPYC), summing to 48 min.", "r²SCAN single point, 14 runs (spin-polarised): from 46 s (14 atoms, 1,400 k-points) to 9.3 min (84 atoms, 50 k-points, cell with vacuum) on 16 vCPUs (AMD EPYC), summing to 61 min.", "r²SCAN single point with band energies, 2 runs (84 atoms, spin-polarised, cell with vacuum): 7.9 min (49 k-points, bands at 16 k-points) and 8.1 min (60 k-points, bands at 22 k-points) on 16 vCPUs (AMD EPYC).", "Together these used 37 vCPU-hours.", "These runs were for 7 cuts of its faces together."]}}